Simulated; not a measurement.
{"formula": "AcSbOSe2", "space_group": "P4/nmm", "property": "relaxed structure and formation energy", "method": {"name": "r²SCAN+rVV10", "program": "dft", "known_error": "On layered crystals in our tests, it missed measured formation enthalpies by 0.08 eV per atom and volumes by 1.9% on average."}, "notes": ["A learned potential took the relaxation's first steps, and DFT finished it. No distortion of lower symmetry was looked for, except any that an order of spins or orbitals brings, so the crystal may be unstable against one.", "The hull is built from a list of measured and predicted phases of these elements, in the same method. Most of those were relaxed by a learned potential and then loosely by DFT, which in a few left the potential's cell as it was.", "A label such as Se1 counts that element's sites, in the structure's order.", "The formation energy is relative to fcc Ac, rhombohedral Sb, O₂ molecules and trigonal Se.", "Our list of phases has no other structure of this formula, so none was compared.", "Actinium has no stable isotope, so this crystal is radioactive.", "With spin–orbit coupling a gap in r²SCAN+rVV10 is usually too narrow, so it needn't be nearer the real one than the gap without."], "caution": "Some of these results are doubtful; see the notes after them.", "values": {"formation_energy_eV_per_atom": -1.858, "energy_above_hull_meV_per_atom": 0, "cohesive_energy_eV_per_atom": 4.83, "band_gap_eV": 0.12, "gap_is_direct": true, "least_direct_gap_eV": 0.12, "density_g_per_cm3": 6.92, "volume_Å3_per_atom": 25.09, "magnetic_order": "none", "formation_energy_with_spin_orbit_eV_per_atom": -1.852, "band_gap_with_spin_orbit_eV": 0.0, "states_at_fermi_level_with_spin_orbit_per_eV_per_atom": 0.0, "dimensions_of_bonding": 2, "is_polar": false, "nearest_neighbours_Å": {"Ac–O": 2.46, "Sb–Se": 2.53}, "neighbours": {"Ac": "4 O at 2.46 Å and 4 Se at 3.33 Å [1 more Se at 4.20 Å]", "Sb": "6 Se (1 at 2.53, 4 at 2.95 and 1 at 3.44 Å)", "O": "4 Ac at 2.46 Å", "Se1": "5 Sb (4 at 2.95 and 1 at 3.44 Å)", "Se2": "1 Sb at 2.53 Å and 4 Ac at 3.33 Å"}, "shortest_distances_of_other_pairs_Å": {"Ac–Ac": 3.94}, "lowest_mixture_of_other_formulas": [{"formula": "Sb2Se3", "space_group": "Pnma", "share_of_atoms": 0.5, "formation_energy_eV_per_atom": -0.289, "structure_is_from": "the Materials Project"}, {"formula": "Ac2O2Se", "space_group": "I4/mmm", "share_of_atoms": 0.5, "formation_energy_eV_per_atom": -3.406, "structure_is_from": "our own calculations"}], "energy_above_that_mixture_meV_per_atom": -10}, "structure": {"origin_choice": 2, "cell": {"a": 4.153, "c": 14.542}, "sites": [["Ac", "2c", 0.25, 0.25, 0.0905], ["Sb", "2c", 0.25, 0.25, 0.6279], ["O", "2a", 0.75, 0.25, 0], ["Se", "2c", 0.25, 0.25, 0.3911], ["Se", "2c", 0.25, 0.25, 0.8015]], "relaxed_in": "r²SCAN+rVV10", "before_relaxation": {"source": "a calculated one from the Alexandria database", "space_group": "P4/nmm", "origin_choice": 2, "cell": {"a": 4.18, "c": 14.806}, "sites": [["Ac", "2c", 0.25, 0.25, 0.089], ["Sb", "2c", 0.25, 0.25, 0.6281], ["O", "2a", 0.75, 0.25, 0], ["Se", "2c", 0.25, 0.25, 0.3947], ["Se", "2c", 0.25, 0.25, 0.8013]]}}, "notes_on_the_results": {"notes": ["The values with spin–orbit coupling rest on a further run, with no atom moved. All the others leave it out. The states at the Fermi level that it has with the coupling are averaged over about 0.1 eV, and the mesh of k-points doesn't resolve so few.", "With a gap as narrow as this crystal's, r²SCAN+rVV10 can put the wrong valley lowest, as it does in Ge.", "Through its 4 O and 4 Se, Ac shares faces with 4 Ac, edges with 4 Ac, and corners with 4 Ac and 4 Sb. Through its 6 Se, Sb shares edges with 8 Sb, and corners with 4 Ac and 4 Sb (Sb–Se–Sb 169°).", "The strongest bonds, judged by their lengths, form layers, and the shortest contact between those is Sb–Se at 3.44 Å.", "The relaxed crystal is itself among the listed phases, one from Alexandria.", "No moments survive from a start with parallel spins.", "The band gap is direct, at a point near k = (0.48, 0, 0.01). Here k is in the reciprocal axes of the conventional cell.", "With spin–orbit coupling any gap is at most 0.02 eV.", "In r²SCAN+rVV10, a gap as narrow as this crystal's is often half the real one, or less."]}, "run_times": {"relaxation_and_ground_state": ["The learned potential PET-MAD, first guess at the structure, which DFT may not use (10 atoms): 14 s on 4 vCPUs (AMD EPYC).", "r²SCAN+rVV10 single point, 5 runs (10 atoms): from 20 s (50 k-points, light settings) to 51 s (32 k-points, spin-polarised) on 4 vCPUs (Intel Xeon), summing to 3.2 min.", "r²SCAN+rVV10 relaxation (10 atoms, 72 k-points, 10 steps): 3.8 min on 4 vCPUs (Intel Xeon).", "r²SCAN+rVV10 relaxation (10 atoms, 243 k-points, 4 steps): 33 s on 16 vCPUs (AMD EPYC).", "r²SCAN+rVV10 single point with band energies (10 atoms, 128 k-points, bands at 79 k-points): 27 s on 16 vCPUs (Intel Xeon).", "r²SCAN+rVV10 single point with band energies, 5 runs (10 atoms, 128 k-points): from 33 s (bands at 33 k-points) to 54 s (bands at 28 k-points) on 4 vCPUs, summing to 3.7 min.", "r²SCAN+rVV10+SOC single point with band energies (10 atoms, 50 k-points, bands at 10 k-points): 79 s on 16 vCPUs (Intel Xeon).", "r²SCAN+rVV10+SOC single point with density of states (10 atoms, 98 k-points, 784-point k-mesh for the density of states): 1.8 min on 16 vCPUs (AMD EPYC).", "Together these used 1.8 vCPU-hours."]}}